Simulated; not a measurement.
{"step": "Rh(MeCp)(chd)* + O* → Rh(MeCp)* + cyclo[CH(O)CHCH2CH2CHCH]*", "covered_by": "O*, 14 in the cell, or 7.9 a nm²", "abbreviations": {"MeCp": "methylcyclopentadienyl, C6H7", "chd": "1,3-cyclohexadiene, C6H8"}, "face": "Rh(211)", "about": "Part of a network of reactions for the thermal atomic layer deposition of Rh on itself. The slab was cut from the crystal at rev-vdW-DF2's lattice (a = 3.811 Å), and is 8.4 Å thick, with its lowest 50% of atoms held. It has (111) terraces three atoms wide, between (100) steps. In rev-vdW-DF2's tests of this slab with Cl, CO and an adatom, a finer k-mesh than the energies' moved an energy of adsorption by up to 0.02 eV (1.3%), a wider cell (where the site was the same) by 0.006 eV (0.4%), and more held layers by 0.03 eV (1.7%), where the percentages are of those energies' mean size. The clean slab has no moment in rev-vdW-DF2, but r²SCAN+rVV10 has a magnetic state that is 2 meV an atom lower, which isn't used.", "method": "Plane-wave PAW DFT in our DFT code. rev-vdW-DF2 made the structures and vibrations, from starts that learned potentials proposed, and r²SCAN+rVV10, optB88-vdW and RPBE are single points on those structures. optB88-vdW is close kin to rev-vdW-DF2, so their agreement shows little. RPBE has no dispersion, so it binds large fragments too weakly, to the slab and to each other. A star marks what is adsorbed. Energies are electronic, with no zero-point energy unless they say so. PET-MAD ran with D3 dispersion. The slab is Rh120, with its lowest 60 atoms held, in a cell of 1.78 nm² by 27.5 Å, with a dipole correction. Its k-mesh is 2×2 shifted for structures and 2×2 shifted for energies, which are extrapolated from a Gaussian smearing of 0.2 eV. Each energy had a search for lower electronic states. rev-vdW-DF2's also tested for a magnet, and the other methods have spin only where it found one. In a bond or a structure the slab's atoms are marked (s) and the layer's (l), and z is from the slab's highest atom under the layer alone. Atoms count as bonded within 1.22 times the sum of their covalent radii plus 0.1 Å, and hollows of different stacking aren't told apart. Wavenumbers are with the slab held still, so by the reduced mass the stretch of a bond to one of its atoms is too low, by up to about half where that atom is much the lighter. The layer is held still too, so the stretch of a heavy atom's bond to one of its light atoms can be several times too low. The layer's copies are spectators, and whatever the equation names is added to them. Every structure has that same count, which stay whole on the slab but are arranged anew, and its energy is taken against the layer alone, as its own search arranged it, which needn't be the lowest way. What is added can squeeze the spectators into the rest of a small cell, which can cost more than on a wide face at this coverage. Only a metal atom that is added, bare or in a complex, may bond to spectators, and not if one of its ligands is their like. Any other bond to one counts as another species, and so as another step. Whether such a layer would form, or last at a process's temperature, isn't tested here. Each reactant and product is at its lowest found, in a cell of its own with the whole layer. But Rh(MeCp)(chd)* was sought by landing the free molecule, so a lower form may lie behind a barrier. A path may pass through such a form, and the values still count from the given one.", "the_layer_alone_in_rev-vdW-DF2": {"copies_by_their_bonds": {"O to 3 Rh": 13, "O to 2 Rh": 1}}, "search": "The learned potential PET-MAD began 64 scans, tried tops in 176 further arrangements of the spectators, and refined the lowest. DFT tried 2 of its lowest paths, and a lower one may exist. Moves between sites, of the spectators too, are taken to be faster than the step.", "known_errors": ["Against 15 barriers of small molecules on Ru, Rh, Ir and NiAl, derived from measurements (three are those of functionals that match molecular beams, one of them RPBE), the mean absolute error was 0.41 eV (46% of the mean size) in rev-vdW-DF2, 0.50 (55%) in r²SCAN+rVV10, 0.35 (39%) in optB88-vdW and 0.16 (18%) in RPBE. On average rev-vdW-DF2 put the 7 from the gas 0.56 eV (77%) too low, the 5 splittings on the surface 0.29 eV (31%) too low and the 3 recombinations 0.28 eV (22%) too high. In rev-vdW-DF2, 29 differences between them of over 0.2 eV (0.87 on average) were 58% off, and 86% had the right sign. So rev-vdW-DF2 missed our pass mark (0.2 eV and 25%, with differences under 50% off and 85% right in sign). RPBE met it. Trends between faces are barely tested. No measured case had a halogen, a precursor or a large ligand, or was on Mo or a silicide.", "In all 26 whole reactions that were checked against tabulated enthalpies (of metal halides, carbonyls and RuO₄), all four methods put the way from the gaseous precursor to the film too far uphill, by a mean 1.6 to 1.9 eV a molecule (47% to 57% of the mean size). Their spread doesn't show this error, and how it's shared among the steps is unknown.", "That check is of clean faces. Among spectators only two values were checked, water's binding among O on Ru and CO's barrier to burning among O on Rh (with 0.44 of a layer, against the measured 0.5), and the mean absolute error was 0.18 eV (20% of the mean size) in rev-vdW-DF2, 0.33 (37%) in r²SCAN+rVV10, 0.18 (21%) in optB88-vdW and 0.27 (30%) in RPBE. These are too few for a pass.", "A lower arrangement may exist. A fragment that is no step's reactant has seldom had such a start.", "Of 161 random states and tops on covered faces, a search twice as long from another seed found one lower by over 0.1 eV for 29 (18%), by 1.12 eV at most, and only a higher one for 25. It found one for 1 of the 2 that had none.", "In 14 random cases with no spin in the narrower cells, VASP's r²SCAN+rVV10 gave the saddles' heights over their two ends within 0.008 eV of this program's on average (1.0% of their mean size), and 0.04 eV at worst."], "outcome": "The top is a saddle that was converged on DFT's forces, with a negative curvature along its mode. DFT relaxations from its two sides gave the structures before and after it. Those could stop at 0.05 eV/Å, so either may be a shelf and no true minimum. The Rh–C distance is already 2.79 Å in the minimum before this saddle, which is past what counts as a bond. ", "top_above_the_reactants_eV": {"covered": {"rev-vdW-DF2": 1.56, "r²SCAN+rVV10": 1.99, "optB88-vdW": 1.59, "RPBE": 1.43, "range": "0.56 eV, 34% of their mean size (0.43 eV without RPBE)"}, "clean": {"rev-vdW-DF2": 1.69, "r²SCAN+rVV10": 1.89, "optB88-vdW": 1.67, "RPBE": 1.58}}, "rise_of_the_top_from_the_clean_face_eV": {"rev-vdW-DF2": 2.32, "r²SCAN+rVV10": 2.45, "optB88-vdW": 2.25, "RPBE": 2.54, "range": "0.29 eV, 12% of their mean size (0.20 eV without RPBE)", "signs": "agree"}, "rates": {"about": "By transition-state theory, at kT/h over the highest in free energy of the top and the two sides, with no tunnelling, diffusion or count of equivalent paths. Where two fragments meet, a constant is per site, and is to be multiplied by both coverages. The adsorbate's atoms vibrate harmonically on a rigid slab, with imaginary modes and those under 50 cm⁻¹ raised to that, which understates the entropy of what is loosely bound. They leave out the layer's own vibrations and the entropy of its arrangements. The products apart have no energy here, so no rise to them is counted.", "°C": [200, 300, 400], "forward": {"rev-vdW-DF2_zero_point_change_to_the_top_eV": -0.1, "rev-vdW-DF2_prefactor_over_the_top_at_300_°C_per_s": "1.7e+13", "log10_rate_constant_per_s": {"rev-vdW-DF2": [-2.4, 0.4, 2.4], "r²SCAN+rVV10": [-6.9, -3.4, -0.8], "optB88-vdW": [-2.7, 0.1, 2.1], "RPBE": [-1.0, 1.5, 3.3], "range": [5.9, 4.9, 4.1], "range_without_RPBE": [4.5, 3.8, 3.2]}}}, "in_rev-vdW-DF2": {"apart": {"Rh(MeCp)(chd)*": "Rh to 5 Rh; C to 1 Rh (×6)", "O*": "O to 3 Rh"}, "along_the_path": {"before": {"eV_against_the_top_on_the_structures_mesh": -1.03, "parting_Rh1–C15_Å": 2.79, "forming_C15–O29_Å": 2.93, "bonded": "Rh to 5 Rh; C to 1 Rh (×6); O to 1 Rh"}, "top": {"eV_against_the_top_on_the_structures_mesh": 0.0, "parting_Rh1–C15_Å": 3.14, "forming_C15–O29_Å": 1.75, "bonded": "Rh to 5 Rh; C to 1 Rh (×5); C to 2 Rh; O to 1 Rh"}, "after": {"eV_against_the_top_on_the_structures_mesh": -0.14, "parting_Rh1–C15_Å": 3.0, "forming_C15–O29_Å": 1.47, "bonded": "Rh to 5 Rh; C to 1 Rh (×5); C to 2 Rh; O to 1 Rh"}}, "at_the_top": {"bonds_to_the_slab_Å": {"Rh1–Rh(s)": [2.58, 2.6, 2.63, 2.65, 2.68], "C6–Rh(s)": [2.07], "C7–Rh(s)": [2.2], "C11–Rh(s)": [2.12], "C13–Rh(s)": [2.25], "C17–Rh(s)": [2.31, 2.31], "C19–Rh(s)": [2.15], "O29–Rh(s)": [2.17]}, "own_bonds_Å": {"C2–C6": 1.52, "C6–C7": 1.48, "Rh1–C9": 2.07, "C7–C9": 1.49, "C9–C11": 1.5, "C6–C13": 1.49, "C11–C13": 1.48, "C15–C17": 1.49, "C17–C19": 1.44, "C19–C21": 1.51, "C21–C24": 1.54, "C15–C27": 1.41, "C24–C27": 1.49, "Rh1–O29": 1.98, "C15–O29": 1.75}, "bader_charge_e": -0.15, "bader_charges_e": {"Rh1": 0.39, "C2": 0.04, "C6": -0.05, "C7": -0.1, "C9": -0.11, "C11": -0.1, "C13": -0.1, "C15": 0.19, "C17": -0.15, "C19": -0.08, "C21": 0.04, "C24": 0.04, "C27": -0.03, "O29": -0.74}, "work_function_eV": {"the_layer_alone": 5.82, "with_it": 4.88}, "moment_of_the_cell_μB": 0.23, "wavenumbers_cm-1": "543i 70 88 122 127 137 149 156 163 181 182 204 219 237 241 273 283 290 307 373 394 428 443 454 517 531 559 566 663 688 722 744 778 791 826 833 837 852 889 894 912 927 941 943 963 990 1005 1008 1031 1032 1078 1093 1096 1124 1136 1190 1198 1205 1214 1227 1261 1266 1313 1314 1339 1351 1365 1374 1402 1412 1420 1425 2722 2839 2844 2878 2913 2933 2955 2973 2987 3005 3020 3021 3027 3034 3082", "to_the_nearest_spectators_Å": ["H14–O(l) 2.47", "H16–O(l) 2.47", "H18–O(l) 2.52"], "structure_Å": "Rh1 0.00 0.00 0.48; C2 -2.25 4.37 2.58; H3 -1.53 4.25 3.40; H4 -3.23 4.01 2.92; H5 -2.34 5.45 2.36; C6 -1.75 3.59 1.38; C7 -1.56 2.14 1.56; H8 -2.11 1.68 2.40; C9 -0.11 1.85 1.41; H10 0.42 1.38 2.27; C11 0.56 3.09 0.91; H12 1.45 3.40 1.49; C13 -0.50 4.10 0.74; H14 -0.26 5.15 0.97; C15 0.44 -2.74 1.95; H16 1.13 -3.54 1.68; C17 -0.99 -2.99 1.61; H18 -1.25 -4.06 1.83; C19 -2.02 -2.07 2.00; H20 -3.02 -2.48 2.13; C21 -1.60 -0.98 2.96; H22 -2.48 -0.58 3.50; H23 -1.18 -0.13 2.40; C24 -0.50 -1.45 3.92; H25 -0.94 -2.13 4.69; H26 -0.11 -0.60 4.51; C27 0.61 -2.16 3.23; H28 1.57 -2.27 3.73; O29 1.13 -1.58 0.84; Rh(s) -0.35 1.38 -1.75; Rh(s) 0.20 -1.27 -1.81; Rh(s) 2.08 0.53 -1.00; Rh(s) -2.40 1.01 -0.14; Rh(s) -1.84 -1.71 -0.11; Rh(s) -3.03 3.59 -0.24; Rh(s) 1.49 3.15 -0.99; Rh(s) -0.84 4.06 -1.49; Rh(s) -1.48 -4.38 -0.17; Rh(s) 2.44 -2.10 -0.81; O(l) 1.16 7.11 0.45; O(l) 0.33 -5.15 -0.02; O(l) -3.31 -4.71 0.52"}}, "notes": ["Rh(MeCp)(chd)* is bound differently on the clean face (Rh to 5 Rh; C to 1 Rh (×5)), so the two faces' values are of unlike states.", "Some of the clean face's values are from a cell of another width."], "doubts": ["Some of these results are doubtful; see the notes after them."], "notes_on_the_results": {"doubts": ["Rh(MeCp)(chd)* on the clean face has a ring that lies on the slab, and holds its Rh by only one carbon, so it's well on the way to splitting.", "The top has a moment, but r²SCAN+rVV10 would make the whole slab a magnet. So that method ran without spin, and its energy includes rev-vdW-DF2's change with spin, of -0.00 eV.", "The clean face's top has a moment, but r²SCAN+rVV10 would make the whole slab a magnet. So that method ran without spin, and its energy includes rev-vdW-DF2's change with spin, of -0.00 eV."]}, "run_times": ["a search for a fragment's layers with the learned potential PET-MAD (160 atoms): 5,590 s on 16 vCPUs (Intel Xeon).", "anneals by molecular dynamics, and relaxations with a learned potential, and not DFT (134 atoms): 45 s on one shared H100.", "relaxations with a learned potential, and not DFT (134 atoms): 1 s on one shared H100.", "rev-vdW-DF2 relaxation of a slab in our DFT code, 5 runs (134 atoms): 206 to 1,100 s each on 16 vCPUs (AMD EPYC, Intel Xeon).", "rev-vdW-DF2 single point on a slab in our DFT code, with a search for lower electronic states, 5 runs (134 to 163 atoms): 84 to 3,135 s each on 16 vCPUs (AMD EPYC, Intel Xeon).", "a search for a fragment's poses with the learned potential PET-MAD (148 atoms): 2,821 s on 16 vCPUs (AMD EPYC).", "a search for a step's saddles with the learned potential PET-MAD, 2 runs (149 to 163 atoms): 7,507 to 9,221 s each on 16 vCPUs (AMD EPYC).", "a search for a fragment's poses among spectators with the learned potential PET-MAD (162 atoms): 3,549 s on 16 vCPUs (Intel Xeon).", "rev-vdW-DF2 search for a saddle and its ends in our DFT code, with the learned potential PET-MAD choosing the steps, 2 runs (163 atoms): 2,887 to 18,256 s each on 16 vCPUs (Intel Xeon).", "r²SCAN+rVV10 single point on a slab in our DFT code, with a search for lower electronic states, 2 runs (134 to 163 atoms): 945 to 1,208 s each on 16 vCPUs (Intel Xeon).", "optB88-vdW single point on a slab in our DFT code, with a search for lower electronic states, 2 runs (134 to 163 atoms): 98 to 999 s each on 16 vCPUs (AMD EPYC, Intel Xeon).", "RPBE single point on a slab in our DFT code, with a search for lower electronic states, 2 runs (134 to 163 atoms): 69 to 1,110 s each on 16 vCPUs (AMD EPYC, Intel Xeon).", "rev-vdW-DF2 force constants of an adsorbate by finite differences in our DFT code, 5 runs (163 atoms): 3,655 to 13,417 s each on 16 vCPUs (AMD EPYC, Intel Xeon)."]}